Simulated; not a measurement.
{"formula": "ScRh2Sb", "space_group": "Fm-3m", "property": "plasma frequency and Fermi velocity", "method": {"name": "r²SCAN", "program": "The DFT code and BoltzTraP2 26.3.1", "known_error": "In our tests on 28 metals, its plasma frequencies missed the measured ones by 13% in the median and were mostly too high, most of all in the magnets Fe and FeSn, at 1.7 and 2.6 times the measured."}, "notes": ["BoltzTraP2 interpolated the bands from 120 irreducible k-points. The sums over the Fermi surface are at 300 K, without spin–orbit coupling. The plasma frequency is Drude's, unscreened. All electrons are taken to have one mean free path λ, which isn't calculated. Correlations that make electrons heavier are left out."], "caution": "The crystal's structure or ground state is in some doubt; see the notes after the results.", "structure": {"cell": {"a": 6.417}, "sites": [["Sc", "4a", 0, 0, 0], ["Rh", "8c", 0.25, 0.25, 0.25], ["Sb", "4b", 0.5, 0.5, 0.5]], "relaxed_in": "r²SCAN", "starting_structure": "a calculated one from the Alexandria database"}, "values": {"plasma_frequency_eV": 4.28, "rms_fermi_velocity_1e5_m_per_s": 3.59, "resistivity_times_mean_free_path_1e-16_ohm_m2": 10.2}, "ground_state": {"method": "r²SCAN", "program": "dft", "energy_above_hull_meV_per_atom": 66, "magnetic_order": "none"}, "notes_on_the_results": {"notes": ["On their own k-mesh, these sums have 0.90 states per eV and atom at the Fermi level.", "The remaining notes are on the crystal's structure and ground state.", "Another structure of this formula, one from OQMD in space group I4/mmm, lies 41 meV per atom below the crystal."]}, "run_times": {"this_property": ["r²SCAN single point with band energies, 3 runs (4 atoms, 9×9×9 k-mesh): from 6 s (bands at 47 k-points) to 11 s (bands at 320 k-points) on 4 vCPUs (Intel Xeon), summing to 25 s.", "BoltzTraP2, band interpolation and Boltzmann transport, 2 runs (4 atoms, 3 bands): 5 s (120 irreducible k-points) and 6 s (47 irreducible k-points) on 4 vCPUs (AMD EPYC).", "Together these used 2.4 vCPU-minutes."]}}